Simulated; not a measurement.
{"formula": "In4As3P", "space_group": "Pmm2", "property": "point defect", "of": {"defect": "As vacancy", "site": ["As", "1c", 0.5, 0, 0.2544]}, "method": {"name": "r²SCAN+rVV10 supercell at one k-point, searched from several starting structures in PBEsol, corrected for its size, and set against HSE06's band edges", "program": "VASP 6.6.1, with our DFT code for the band edges and the permittivity, and pydefect 0.10.1 for the correction", "known_error": "Seven anion vacancies' levels were 0.6 eV from measured ones on average; formation energies were 0.5 eV off for Schottky and Frenkel pairs, nearly all in halides, and a like calculation of neutral oxygen vacancies was 0.8 eV off."}, "notes": ["Charges from +3 to −3 were calculated, in a supercell of 48 atoms whose images lie 10.4 Å apart. There, at one mean-value k-point, away from Γ, VASP relaxed 22 defect structures with PBEsol, and then, with r²SCAN+rVV10, the best at each charge that the defect held. A relaxation stops, often at its first step in the second functional, once it is predicted to gain under 4 meV more in the first or 8 meV in the second, and that gain is counted. One that runs out of steps may have up to 50 meV left. The size correction (after Kumagai and Oba) uses a static permittivity of 13.7 to 14.4 by axis, from our DFT code's perturbation theory with r²SCAN. That functional gives this crystal a direct gap of only 0.36 eV, so the permittivity is a rough one, from a coarse k-mesh that avoids the points of high symmetry. Of two sites it is on the one that is lowest at a charge of +3, by 0.10 eV in PBEsol. Its other charges were started only there, and on another site its levels may differ."], "caution": "Some of these results are doubtful; see the notes after them.", "structure": {"cell": {"a": 4.264, "b": 8.531, "c": 6.032}, "sites": [["In", "1a", 0, 0, 0], ["In", "1b", 0, 0.5, 0.0151], ["In", "2h", 0.5, 0.2559, 0.4998], ["As", "1c", 0.5, 0, 0.2544], ["As", "2g", 0, 0.2536, 0.7538], ["P", "1d", 0.5, 0.5, 0.2532]], "relaxed_in": "r²SCAN+rVV10", "starting_structure": "a calculated one from the Materials Project"}, "values": {"host_band_gap_eV": 0.64, "stable_charges": [3, 1, -1], "transition_levels": [{"charges": "+3/+1", "above_valence_band_eV": 0.01, "below_conduction_band_eV": 0.62}, {"charges": "+1/-1", "above_valence_band_eV": 0.51, "below_conduction_band_eV": 0.12}], "formation_energy_with_fermi_level_at_valence_band_top_eV": {"+3": 1.72, "+2": 1.93, "+1": 1.74, "-1": 2.76, "-2": 4.1}, "formation_energy_with_fermi_level_in_mid_gap_eV": 2.06, "growth_for_these_energies": {"favours_the_defect": "most", "chemical_potentials_from_elements_at_0_K_eV": {"As": -0.72}, "in_equilibrium_with": ["elemental In", "solid InP from the Materials Project"]}, "opposite_growth": {"chemical_potentials_from_elements_at_0_K_eV": {"As": -0.01}, "in_equilibrium_with": ["elemental P", "solid InAs from the Materials Project"], "adds_to_formation_energy_eV": 0.71}, "capture_of_a_carrier": {"charge_before": 3, "captures": "electron", "zero_phonon_line_eV": 0.42, "relaxation_energy_eV": 0.45, "mean_phonon_energy_meV": 8, "huang_rhys_factor": 54.2, "classical_barrier_to_nonradiative_capture_eV": 0.0, "emission_peak_if_radiative_eV": null, "emission_width_at_300_K_eV": null}}, "ground_state": {"method": "r²SCAN+rVV10", "program": "our DFT code", "energy_above_hull_meV_per_atom": 2, "magnetic_order": "none"}, "notes_on_the_results": {"notes": ["Aligned by the mean electrostatic potential, HSE06's valence-band top lies 0.16 eV below r²SCAN+rVV10's, and its conduction-band bottom 0.15 eV above r²SCAN+rVV10's, whose gap is 0.33 eV with the supercell's settings. Unless it is said below, a deep level stays put while those edges move, so its depth changes by that edge's shift.", "The level (+3/+1) takes more than one electron at once (negative U), and there the charge +2 lies 0.20 eV higher. The level (+1/−1) takes more than one electron at once (negative U), and there the charge 0 lies 0.12 eV higher by a hydrogen-like estimate.", "At a charge of +3, its 4 nearest In (at first 2.63 Å away) move about 0.55 Å outwards. At a charge of +1, its 4 nearest In (at first 2.63 Å away) move by up to 0.4 Å outwards and 0.5 Å inwards. At a charge of −1, its 4 nearest In (at first 2.63 Å away) move about 0.4 Å inwards.", "These energies put the crystal 2 meV per atom above its competing phases of other formulas, which is within the functional's error, so it is taken as level with them, which narrows the chemical potentials' range or fixes them.", "At a charge of +3 the defect can capture an electron from the conduction-band bottom, which frees 0.42 eV. The atoms then move, by 8.7 amu^½ Å in mass-weighted distance, and give 0.45 eV to phonons, which is more than that, so it gives off no light. By the forces that set off that motion, the phonons' mean energy is 8 meV, and so the Huang–Rhys factor is 54. The two states' parabolas cross 0.00 eV up, which is the classical barrier to capture without light. Any error in HSE06's gap passes into these energies. This capture is at the level (+3/+2), 0.21 eV above the valence-band top and 0.42 eV below the conduction-band bottom. That isn't among the levels above, since the state at a charge of +2 misses being stable by 0.20 eV where it comes nearest. In that state, with one unpaired electron and 33% of the atoms' spin on one In, its 4 nearest In (at first 2.63 Å away) move by up to 0.4 Å outwards and 0.1 Å inwards. Stiff modes rule the phonons' mean energy, so the Huang–Rhys factor is a lower bound. In our tests in GaN, this method's emission peaks were 0.15 to 0.9 eV too low.", "That near the valence-band top, and at so high a charge, (+3/+1) may not lie in the gap at all, given the error of the correction for the cell's size.", "With the Fermi level at the valence-band top, the formation energy is 5.31 eV at a charge of −3. By these runs that charge is never stable, and in a larger cell the defect may not keep it.", "The level (+3/+1) lies inside r²SCAN's own valence band, and would leave the gap if it moved with that edge to HSE06's.", "The remaining notes are on the crystal's structure and ground state.", "In r²SCAN+rVV10, a gap as narrow as this crystal's is often half the real one, or less."]}, "run_times": {"this_property": ["Our DFT code, r²SCAN single point, 2 runs (8 atoms): 10 s (54 k-points) and 20 s (180 k-points) on 4 vCPUs (AMD EPYC).", "Our DFT code, r²SCAN single point with band energies (8 atoms, 108 k-points, bands at 135 k-points): 10 s on 16 vCPUs (AMD EPYC).", "Our DFT code, r²SCAN single point with band energies, 3 runs (8 atoms, 108 k-points): from 10 s (bands at 4 k-points) to 14 s (bands at 17 k-points) on 4 vCPUs (AMD EPYC), summing to 35 s.", "Our DFT code, HSE06 single point with band energies (8 atoms, 108 k-points, bands at 3 k-points): 2.3 min on 16 vCPUs (AMD EPYC).", "Our DFT code, r²SCAN DFPT permittivity and Born charges with their ground state (8 atoms, 54 k-points): 87 s on 16 vCPUs (AMD EPYC).", "Our DFT code, r²SCAN DFPT Γ-point phonons with their ground state (8 atoms, 54 k-points): 7.7 min on 16 vCPUs (AMD EPYC).", "pydefect, finite-size charge corrections, 27 runs: 2 to 4 s each on 4 vCPUs, summing to 71 s.", "Its runs, timed or not, include those on the perfect crystal, and any on an element, but not those behind its hull of competing phases."]}}